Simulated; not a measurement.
{"formula": "PuMn2", "space_group": "R-3m", "property": "relaxed structure and formation energy", "method": {"name": "r²SCAN", "program": "dft", "known_error": "On compounds of Pa to Cm in our tests, with or without rVV10, it missed over 50 measured formation enthalpies by 0.07 to 0.08 eV per atom and 147 volumes by 2.2% on average."}, "notes": ["A learned potential took the relaxation's first steps, and DFT finished it. No distortion of lower symmetry was looked for, except any that an order of spins or orbitals brings, so the crystal may be unstable against one.", "The values with spin–orbit coupling rest on a further run, with no atom moved and the spins started along c. All the others leave it out. With Pa to Cm we haven't tested the coupling's effect on the formation energy, which can differ much between functionals.", "The hull is built from a list of measured and predicted phases of these elements, in the same method. Most of those were relaxed by a learned potential and then loosely by DFT, which in a few left the potential's cell as it was.", "In our tests the cohesive energies of 22 transition metals missed by 0.4 eV per atom on average, and a compound carries its elements' errors in proportion.", "In our tests the cohesive energies of Th to Cm missed by up to 1 eV per atom.", "The density takes Pu's mass number as 244.", "The states at the Fermi level are averaged over about 0.1 eV.", "A label such as Mn1 counts that element's sites, in the structure's order.", "A partly filled 5f shell has several states in r²SCAN, and a calculation can end in one that is up to 0.1 eV per atom above the lowest, with another gap and another ranking of the magnetic orders. In our tests, r²SCAN's volumes for metals with moments on plutonium ran from 6% too small to 10% too large. An order of the 5f electrons can distort a crystal far more here than it really does: in our tests it strained a cubic one by 3.5%.", "The moments on plutonium are the spins alone, without the orbital moment, which opposes the spin and is usually as large or larger. The real moments on plutonium, and their order, may be quite different, and in many such metals they vanish. With five 5f electrons plutonium's real moment is about 1 μB at most, and with six it is zero, so a larger spin here doesn't mean a larger real moment.", "Plutonium has no stable isotope, so this crystal is radioactive.", "DFT can miss strong correlation in the 5f bands of plutonium, so the real states at the Fermi level may be quite different.", "r²SCAN can give a metal moments that are too large, or that the real one lacks, and can choose the wrong order.", "r²SCAN's large moments on Mn made several metals' volumes over 5% too large in our tests."], "caution": "Some of these results are doubtful; see the notes after them.", "values": {"formation_energy_eV_per_atom": -0.115, "energy_above_hull_meV_per_atom": 0, "cohesive_energy_eV_per_atom": 3.35, "band_gap_eV": 0.0, "states_at_fermi_level_per_eV_per_atom": 0.59, "unenhanced_sommerfeld_coefficient_mJ_per_K2_per_mol_of_atoms": 1.38, "density_g_per_cm3": 10.85, "volume_Å3_per_atom": 18.06, "magnetic_order": "ferrimagnetic", "kind_of_order_is_decided_in_this_method": false, "net_moment_μB_per_formula_unit": 2.49, "formation_energy_with_spin_orbit_eV_per_atom": -0.128, "band_gap_with_spin_orbit_eV": 0.0, "states_at_fermi_level_with_spin_orbit_per_eV_per_atom": 0.64, "dimensions_of_bonding": 3, "is_polar": false, "nearest_neighbours_Å": {"Mn–Mn": 2.59, "Pu–Pu": 2.98}, "neighbours": {"Pu": "4 Pu (1 at 2.98 and 3 at 3.38 Å) and 12 Mn (3 at 3.03, 6 at 3.15 and 3 at 3.25 Å)", "Mn1": "6 Mn at 2.59 Å and 6 Pu at 3.25 Å [icosahedron]", "Mn2": "6 Mn (2 at 2.59 and 4 at 2.77 Å) and 6 Pu (2 at 3.03 and 4 at 3.15 Å) [icosahedron]"}, "lowest_mixture_of_other_formulas": [{"formula": "PuMn", "space_group": "Pmma", "share_of_atoms": 0.667, "formation_energy_eV_per_atom": -0.143, "structure_is_from": "Alexandria"}, {"formula": "Mn", "share_of_atoms": 0.333}], "energy_above_that_mixture_meV_per_atom": -20}, "measured": ["Measured at an unlisted temperature, in space group Fd-3m: a = 7.290 Å (Canadian Journal of Chemistry 43, 133, 1956; COD 1522811). The relaxed volume is 11.9% larger. The relaxed crystal is less symmetric than the measured one: its cell's shape differs by strains of up to 7.3%, and its atoms are displaced by up to 0.03 Å.", "Measured on PuMn2 (Cu2Mg type, Fd-3m): density 11.95 g/cm³ (X-ray).", "Measured on PuMn2 (Fd-3m): volume 16.14 Å³/atom (diffraction)."], "structure": {"cell": {"a": 5.55, "c": 12.184}, "sites": [["Pu", "6c", 0, 0, 0.3776], ["Mn", "3a", 0, 0, 0], ["Mn", "9d", 0.5, 0, 0.5]], "relaxed_in": "r²SCAN", "before_relaxation": {"source": "a measured one from the Crystallography Open Database", "space_group": "Fd-3m", "origin_choice": 2, "cell": {"a": 7.29}, "sites": [["Pu", "8a", 0.125, 0.125, 0.125], ["Mn", "16d", 0.5, 0.5, 0.5]]}}, "notes_on_the_results": {"notes": ["Its volume ends 12% larger than in the measured structure from which it began, which is beyond the usual error.", "The crystal's relaxation began in space group Fd-3m with 6 atoms in the primitive cell, and didn't keep that symmetry.", "The formation energy is relative to distorted δ-Pu (not its usual form, antiferromagnetic in r²SCAN, unlike the real metal) and antiferromagnetic δ-Mn (lower in r²SCAN than its usual form).", "Another structure of this formula, a measured one (COD 1522811) in space group Fd-3m, lies 44 meV per atom above the crystal.", "The magnetic order is undecided, since the lowest states are too close to rank with confidence.", "Its orders lie further apart than couplings of spins could put them, mostly by their fillings of the 5f orbitals, so the order is in doubt."]}, "run_times": {"relaxation_and_ground_state": ["r²SCAN single point, 29 runs: from 7 s (6 atoms, 8×8×8 k-mesh, light settings) to 84 s (12 atoms, 256 k-points, spin-polarised, light settings) on 4 vCPUs (AMD EPYC), summing to 19 min.", "r²SCAN single point, 4 runs (spin-polarised, light settings): from 31 s to 56 s (both of those: 12 atoms, 256 k-points) on 16 vCPUs (AMD EPYC), summing to 2.9 min.", "r²SCAN relaxation, 4 runs (6 atoms, spin-polarised): from 82 s (432 k-points, 7 steps) to 2.9 min (7×7×7 k-mesh, 10 steps) on 4 vCPUs (AMD EPYC), summing to 8.5 min.", "r²SCAN relaxation, 2 runs (6 atoms, spin-polarised): 32 s (7×7×7 k-mesh, 4 steps) and 71 s (432 k-points, 9 steps) on 16 vCPUs (AMD EPYC).", "r²SCAN single point with band energies (6 atoms, 900 k-points, bands at 247 k-points, spin-polarised): 59 s on 16 vCPUs (Intel Xeon).", "r²SCAN single point with density of states (6 atoms, 243 k-points, 1,944-point k-mesh for the density of states, spin-polarised): 15 s on 16 vCPUs (AMD EPYC).", "r²SCAN+SOC single point with density of states (6 atoms, 243 k-points, 1,944-point k-mesh for the density of states): 83 s on 16 vCPUs (AMD EPYC).", "Together these used 3.7 vCPU-hours."]}}